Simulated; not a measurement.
{"formula": "NaAlGe", "space_group": "P4/nmm", "property": "relaxed structure and ground state", "method": {"name": "optB86b-vdW", "program": "VASP 6.6.1", "in_general": "The crystal is relaxed with density functional theory in VASP, a plane-wave PAW code, using optB86b-vdW, a nonlocal van der Waals functional, with spin. DFT starts from a learned potential's guess (PET-MAD or PET-OMat) where that lies near the starting structure, and from the starting structure too where the guess goes far. A few collinear magnetic orders are tried wherever a moment survives, and the relaxation keeps the starting symmetry unless such an order lowers it. All this is at 0 K, for perfectly ordered crystals, without zero-point energy, spin–orbit coupling or a Hubbard U. VASP gives the energies, forces and stresses, and our own optimiser moves the atoms and the cell, with the stress corrected for the finite cutoff."}, "values": {"volume_Å3_per_atom": 21.22, "density_g_per_cm3": 3.2, "formation_energy_eV_per_atom": -0.222, "band_gap_eV": 0.0, "magnetic_order": "none"}, "structure": {"origin_choice": 2, "cell": {"a": 4.161, "c": 7.354}, "sites": [["Na", "2c", 0.25, 0.25, 0.3616], ["Al", "2a", 0.75, 0.25, 0], ["Ge", "2c", 0.25, 0.25, 0.7835]], "relaxed_in": "optB86b-vdW", "starting_structure": "a measured one from the Crystallography Open Database", "before_relaxation": {"space_group": "P4/nmm", "origin_choice": 2, "cell": {"a": 4.164, "c": 7.427}, "sites": [["Na", "2c", 0.25, 0.25, 0.382], ["Al", "2a", 0.75, 0.25, 0], ["Ge", "2c", 0.25, 0.25, 0.783]]}}, "measured": ["Measured at an unlisted temperature: a = 4.164 Å and c = 7.427 Å (Zeitschrift für Naturforschung B 34, 352, 1979; COD 7221266). The relaxed volume is 1.1% smaller. In the measured cell, the relaxed fractional coordinates put every atom within 0.16 Å of its measured place. One Na atom's 4 nearest Na in the measured crystal lie at a mean of 3.43 Å, and in the relaxed one the same atoms lie at a mean of 3.58 Å. One Na atom's 4 nearest Al in the measured crystal lie at a mean of 3.52 Å, and in the relaxed one the same atoms lie at a mean of 3.38 Å. Either the calculation or the measurement may be at fault, since published coordinates are often much less sure than the cell."], "notes_on_the_results": {"notes": ["Relaxed NaAlGe: space group P4/nmm, 6 atoms in the primitive cell, 21.22 Å³ per atom, 3.20 g/cm³", "Neighbours: Na has 5 Ge (1 at 3.10 and 4 at 3.13 Å), 4 Al at 3.38 Å and 4 Na at 3.58 Å. Al has 4 Ge at 2.62 Å, 4 Al at 2.94 Å and 4 Na at 3.38 Å. Ge has 4 Al at 2.62 Å and 5 Na (1 at 3.10 and 4 at 3.13 Å).", "DFT ends in this structure both from the starting structure and from a learned potential's guess.", "Formation energy: −0.222 eV per atom, from bcc Na (space group Im-3m), fcc Al (space group Fm-3m) and Ge (space group Fd-3m).", "Magnetism: no moments survive from a start with parallel spins.", "Band gap (optB86b-vdW): none, as the valence and conduction bands overlap, by at least 0.27 eV. The density of states at the Fermi level, averaged over about 0.1 eV, is 0.17 per eV per atom."]}, "run_times": {"this_calculation": ["VASP, optB86b-vdW single point, 3 runs (6 atoms): from 15 s (36 k-points, spin-polarised, light settings) to 43 s (384 k-points) on 16 vCPUs, summing to 80 s.", "The learned potential PET-OMat, finite-difference Hessian to precondition DFT's relaxation, 3 runs (6 atoms): 9 to 10 s each on 4 vCPUs (Intel Xeon), summing to 29 s.", "VASP, optB86b-vdW relaxation, 3 runs (6 atoms): from 43 s (75 k-points, 4 steps) to 77 s (384 k-points, 3 steps) on 16 vCPUs, summing to 3.1 min.", "VASP, optB86b-vdW single point with band energies (6 atoms, 384 k-points, bands at 441 k-points): 1.7 min on 16 vCPUs (AMD EPYC).", "Together these used 1.7 vCPU-hours."]}}